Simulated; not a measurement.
{"formula": "Zr3N4", "space_group": "I-43d", "property": "relaxed structure and ground state", "method": {"name": "LDA", "program": "dft", "in_general": "The crystal is relaxed with density functional theory in a plane-wave PAW code, using LDA, the local density approximation, with spin. DFT starts from a learned potential's guess (PET-MAD or PET-OMat) where that lies near the starting structure, and from the starting structure too where the guess goes far. A few collinear magnetic orders are tried wherever a moment survives, and the relaxation keeps the starting symmetry unless such an order lowers it. All this is at 0 K, for perfectly ordered crystals, without zero-point energy, spin–orbit coupling, a Hubbard U or long-range dispersion forces.", "caveats": ["Its PAW files were made for PBE, and in tests two programs' LDA formation energies typically differed by 0.01 eV per atom, and by 0.02 in oxides."]}, "structure": {"cell": {"a": 6.657}, "sites": [["Zr", "12a", 0.375, 0, 0.25], ["N", "16c", 0.0717, 0.0717, 0.0717]], "relaxed_in": "LDA", "starting_structure": "a measured one from the Crystallography Open Database", "before_relaxation": {"space_group": "I-43d", "cell": {"a": 6.74}, "sites": [["Zr", "12a", 0.375, 0, 0.25], ["N", "16c", 0.063, 0.063, 0.063]]}}, "values": {"volume_Å3_per_atom": 10.54, "density_g_per_cm3": 7.42, "formation_energy_eV_per_atom": -1.906, "band_gap_eV": 0.79, "least_direct_gap_eV": 0.79, "magnetic_order": "none"}, "measured": ["Measured at an unlisted temperature: a = 6.740 Å (Zerr et al., Nature Materials, 2003; COD 1533301). That crystal was made under high pressure. The relaxed volume is 3.6% smaller. In the measured cell, the relaxed fractional coordinates put every atom within 0.11 Å of its measured place."], "notes_on_the_results": {"notes": ["Relaxed Zr₃N₄: space group I-43d, 14 atoms in the primitive cell, 10.54 Å³ per atom, 7.42 g/cm³", "Neighbours: Zr has 8 N (4 at 2.22 and 4 at 2.39 Å) and 12 Zr (8 at 3.11 and 4 at 3.72 Å). N has 6 Zr (3 at 2.22 and 3 at 2.39 Å).", "Formation energy: −1.906 eV per atom, from ω-Zr (space group P6/mmm; LDA puts this form 15 meV per atom lower than hcp Zr) and N₂ molecules.", "Magnetism: no moments survive from a start with parallel spins.", "Band gap (LDA): 0.79 eV, direct, at Γ."]}, "run_times": {"this_calculation": ["LDA single point, 3 runs (14 atoms): from 5 s (4×4×4 k-mesh, spin-polarised) to 13 s (7×7×7 k-mesh) on 4 vCPUs (AMD EPYC), summing to 25 s.", "LDA relaxation (14 atoms, 5×5×5 k-mesh, 5 steps): 5 s on 4 vCPUs (AMD EPYC).", "LDA single point with band energies, 2 runs (14 atoms, 6×6×6 k-mesh): 6 s (bands at 11 k-points) and 9 s (bands at 50 k-points) on 4 vCPUs (AMD EPYC).", "Together these used 3.0 vCPU-minutes."]}}